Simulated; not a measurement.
{"formula": "YSc3As4", "space_group": "Cmmm", "property": "plasma frequency and Fermi velocity", "method": {"name": "r²SCAN", "program": "The DFT code and BoltzTraP2 26.3.1", "known_error": "In our tests on 28 metals, its plasma frequencies missed the measured ones by 13% in the median and were mostly too high, most of all in the magnets Fe and FeSn, at 1.7 and 2.6 times the measured."}, "notes": ["The sums over the Fermi surface are at 300 K, without spin–orbit coupling. The plasma frequency is Drude's, unscreened. All electrons are taken to have one mean free path λ, which isn't calculated. Correlations that make electrons heavier are left out."], "caution": "Some of these results are doubtful; see the notes after them.", "structure": {"cell": {"a": 7.869, "b": 11.137, "c": 3.94}, "sites": [["Y", "2a", 0, 0, 0], ["Sc", "2b", 0.5, 0, 0], ["Sc", "4f", 0.25, 0.25, 0.5], ["As", "4h", 0.2604, 0, 0.5], ["As", "4i", 0, 0.2552, 0]], "relaxed_in": "r²SCAN", "starting_structure": "a calculated one from the Alexandria database"}, "values": {"plasma_frequency_eV": 2.2, "rms_fermi_velocity_1e5_m_per_s": 6.32, "resistivity_times_mean_free_path_1e-16_ohm_m2": 66.8, "lowest_plasma_frequency_eV": 2.11, "highest_plasma_frequency_eV": 2.36, "resistivity_times_mean_free_path_along_best_axis_1e-16_ohm_m2": 58.7, "resistivity_times_mean_free_path_along_worst_axis_1e-16_ohm_m2": 71.9}, "ground_state": {"method": "r²SCAN", "program": "dft", "energy_above_hull_meV_per_atom": 21, "magnetic_order": "none"}, "notes_on_the_results": {"notes": ["The plasma frequency is 2.36 eV along b, 2.11 along a and 2.11 along c, with a root mean square of 2.20. On their own k-mesh, these sums have 0.10 states per eV and atom at the Fermi level.", "The resistivity times λ is 58.7 × 10⁻¹⁶ Ω m² along b, 71.4 along a and 71.9 along c, with a harmonic mean of 66.8.", "These figures aren't quite converged: between the two densest k-meshes that were used, the lowest, the middle and the highest plasma frequency differ by 0.12, 0.09 and 0.02 eV, and their root mean square by 3%.", "A check of the slopes at some points suggests that the interpolation makes the plasma frequency about 5% too low."]}, "run_times": {"this_property": ["r²SCAN single point with band energies (8 atoms, 250 k-points, bands at 80 k-points): 17 s on 4 vCPUs (AMD EPYC).", "r²SCAN single point with band energies, 15 runs (8 atoms, 250 k-points): from 6 s (bands at 320 k-points) to 40 s (bands at 2,146 k-points) on 16 vCPUs (AMD EPYC), summing to 5.3 min.", "BoltzTraP2, band interpolation and Boltzmann transport, 4 runs (8 atoms, 5 bands): from 4 s (198 irreducible k-points) to 17 s (1,343 irreducible k-points) on 4 vCPUs (Intel Xeon), summing to 32 s.", "BoltzTraP2, band interpolation and Boltzmann transport, 2 runs (8 atoms, 5 bands): 44 s (3,913 irreducible k-points) and 11 min (10,728 irreducible k-points) on 32 vCPUs (AMD EPYC).", "Together these used 7.6 vCPU-hours."]}}